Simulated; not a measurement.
{"formula": "AgZn2GaSe4", "space_group": "I-42m", "property": "point defect", "of": {"defect": "Ga vacancy"}, "method": {"name": "r²SCAN supercell at one k-point, searched from several starting structures in PBEsol, corrected for its size, and set against HSE06's band edges", "program": "VASP 6.6.1, with our DFT code for the band edges and the permittivity, and pydefect 0.10.1 for the correction", "known_error": "This sort of defect wasn't checked systematically, but donors' levels deeper than 0.1 eV were 0.4 eV from measured ones on average, and anion vacancies' 0.6 eV, and localised holes were up to 0.8 eV too deep; formation energies were 0.5 eV off for Schottky and Frenkel pairs, nearly all in halides, and a like calculation of neutral oxygen vacancies was 0.8 eV off."}, "notes": ["Charges from +1 to −3 were calculated, in a supercell of 48 atoms whose images lie 10.8 Å apart. There, at one mean-value k-point, away from Γ, VASP relaxed 27 defect structures with PBEsol, and then, with r²SCAN, the best at each charge that the defect held. A relaxation stops, often at its first step in the second functional, once it is predicted to gain under 4 meV more in the first or 8 meV in the second, and that gain is counted. One that runs out of steps may have up to 50 meV left. The size correction (after Kumagai and Oba) uses a static permittivity of 10.0 to 10.1 by axis.", "At a charge of −1 or above, the vacancy's holes can bond the anions around it in many ways. So further starting structures brought those anions together, or moved one towards the empty site. The most promising new structures, if any, were also relaxed in r²SCAN, and count where it finds them clearly lower. A still lower one isn't ruled out.", "The remaining notes are on the crystal's structure and ground state.", "r²SCAN puts Cu's and Ag's filled d levels too high, so such a compound's gap is typically 0.6 to 1.1 eV too narrow, and can close."], "caution": "Some of these results are doubtful; see the notes after them.", "structure": {"cell": {"a": 5.823, "c": 11.212}, "sites": [["Ag", "2a", 0, 0, 0], ["Zn", "4d", 0, 0.5, 0.25], ["Ga", "2b", 0, 0, 0.5], ["Se", "8i", 0.2346, 0.2346, 0.3707]], "relaxed_in": "r²SCAN", "starting_structure": "a calculated one from the Materials Project"}, "values": {"host_band_gap_eV": 1.84, "stable_charges": [1, 0, -1, -2, -3], "further_charges_may_be_stable": true, "transition_levels": [{"charges": "+1/0", "above_valence_band_eV": 0.42, "below_conduction_band_eV": 1.42}, {"charges": "0/-1", "above_valence_band_eV": 0.61, "below_conduction_band_eV": 1.23}, {"charges": "-1/-2", "above_valence_band_eV": null, "below_conduction_band_eV": null}, {"charges": "-2/-3", "above_valence_band_eV": 1.63, "below_conduction_band_eV": 0.21}], "formation_energy_with_fermi_level_at_valence_band_top_eV": {"+1": 1.69, "0": 2.1, "-1": 2.71, "-2": 3.85, "-3": 5.47}, "formation_energy_with_fermi_level_in_mid_gap_eV": 1.79, "growth_for_these_energies": {"favours_the_defect": "most", "chemical_potentials_from_elements_at_0_K_eV": {"Ga": -1.9}, "in_equilibrium_with": ["the phases into which the crystal would decompose, in its place", "solid AgGaSe₂ from the Materials Project", "solid AgSe₂ (structure by analogy)"]}, "opposite_growth": {"chemical_potentials_from_elements_at_0_K_eV": {"Ga": -0.91}, "in_equilibrium_with": ["the phases into which the crystal would decompose, in its place", "elemental Ag", "solid ZnSe from the Materials Project", "solid AgGaSe₂ from the Materials Project", "solid ZnGa₂Se₄ from the Materials Project"], "adds_to_formation_energy_eV": 0.99}, "unpaired_electrons": {"+1": 0, "0": 1, "-1": 2, "-2": 1, "-3": 0}, "capture_of_a_carrier": {"charge_before": 0, "captures": "electron", "zero_phonon_line_eV": 1.23, "relaxation_energy_eV": 1.61, "mean_phonon_energy_meV": 18, "huang_rhys_factor": 89.5, "classical_barrier_to_nonradiative_capture_eV": 0.02, "emission_peak_if_radiative_eV": null, "emission_width_at_300_K_eV": null}}, "ground_state": {"method": "r²SCAN", "program": "our DFT code", "energy_above_hull_meV_per_atom": 9, "magnetic_order": "none"}, "notes_on_the_results": {"notes": ["Aligned by the mean electrostatic potential, HSE06's valence-band top lies 0.36 eV below r²SCAN's, and its conduction-band bottom 0.22 eV above r²SCAN's, whose gap is 1.25 eV with the supercell's settings. Unless it is said below, a deep level stays put while those edges move, so its depth changes by that edge's shift.", "The level (−1/−2) isn't settled, since if the localised hole comes out too deep, it comes out too near the valence band. The crossing (−1/−3) doesn't depend on that, and lies 1.38 eV above the valence-band top. At the level (−2/−3) the hole is localised on and around one Se (one with 1 Ag and 2 Zn neighbours), though it is at the point of spreading. Its energy is taken from the orbital that it empties, in the distorted cell with that orbital filled, since r²SCAN would spread it out, and moves with the valence-band top from r²SCAN to HSE06. In our tests holes that spread this far over their neighbours came out 0.2 to 0.3 eV too deep in a cell of the usual size.", "At a charge of −3, its 4 nearest Se (at first 2.42 Å away) move about 0.15 Å inwards. At a charge of −1, with two unpaired electrons and 60% of the atoms' spin on four Se, its 4 nearest Se (at first 2.42 Å away) move about 0.15 Å inwards. At a charge of 0, with one unpaired electron and 62% of the atoms' spin on two Se, its 4 nearest Se (at first 2.42 Å away) move by 0.1 to 0.4 Å inwards, and two Se have formed a bond of 2.47 Å. At a charge of +1, its 4 nearest Se (at first 2.42 Å away) move about 0.4 Å inwards, and 4 atoms have between them formed 2 Se–Se bonds of 2.46 Å. At a charge of −2 the defect has the localised hole. 30% of its orbital is on one Se, with 24% on another Se and 19% in all on two Ag, up to 5.8 Å away. The first Se's 2 bonds to Zn, of 2.36 Å, lengthen by 0.06 Å, and its bond to Ag, of 2.55 Å, lengthens by 0.06 Å.", "These energies put the crystal 9 meV per atom above its competing phases of other formulas, which is within the functional's error, so it is taken as level with them, which narrows the chemical potentials' range or fixes them.", "At a charge of 0 the defect can capture an electron from the conduction-band bottom, which frees 1.23 eV. The atoms then move, by 12.2 amu^½ Å in mass-weighted distance, and give 1.61 eV to phonons, which is more than that, so it gives off no light. Of that relaxation, 0.08 eV is the correction for the cell's size, mostly for the ions' polarisation beyond it. The motion and its forces are only those within the cell. By the forces that set off that motion, the phonons' mean energy is 18 meV, and so the Huang–Rhys factor is 90. The two states' parabolas cross 0.02 eV up, which is the classical barrier to capture without light. Any error in HSE06's gap passes into these energies. Stiff modes rule the phonons' mean energy, so the Huang–Rhys factor is a lower bound. In our tests in GaN, this method's emission peaks were 0.15 to 0.9 eV too low.", "With the Fermi level at the conduction-band bottom, Zn on Ga's site and a distant vacancy of Zn together cost 1.6 eV less, so there this vacancy may turn into such a pair.", "These numbers aren't settled, and are only for information. Counted from the valence-band top, the runs put the level (−1/−2) at 1.13 eV.", "With the Fermi level less than 0.01 eV below the conduction-band bottom its energy is below zero, so it would form until it had pushed the Fermi level back.", "The size correction reaches 2.2 eV, so the energy at a charge of −3 is less sure. The charges 0 and −2 are stable by 0.25 eV at most, which is within this method's error, so they may not all be stable. Each charge's spin was chosen at a k-point that splits degenerate levels, and in PBEsol unless another came close there, so a higher one may be the true one.", "The remaining notes are on the crystal's structure and ground state.", "Learned potentials relaxed some other structures of this formula and put them higher, and DFT didn't calculate them, so one may still be lower."]}, "run_times": {"this_property": ["Our DFT code, r²SCAN single point (8 atoms, 75 k-points): 5 s on 4 vCPUs (Intel Xeon 6975P-C).", "Our DFT code, HSE06 single point (8 atoms, 75 k-points): 35 s on 16 vCPUs (AMD EPYC).", "Our DFT code, r²SCAN single point with band energies (8 atoms, 5×5×5 k-mesh, bands at 4 k-points): 9 s on 4 vCPUs (AMD EPYC).", "Our DFT code, r²SCAN DFPT Γ-point phonons, permittivity and Born charges with their ground state (8 atoms, 147 k-points, 8×8×8 k-mesh for the density and further k-points of its own for the field's response): 74 s on 16 vCPUs (AMD EPYC).", "pydefect, finite-size charge corrections, 37 runs: 2 to 3 s each on 4 vCPUs, summing to 92 s.", "Its runs, timed or not, include those on the perfect crystal, and any on an element, but not those behind its hull of competing phases."]}}